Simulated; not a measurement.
{"formula": "Pt7Cu", "space_group": "Fm-3m", "property": "relaxed structure and formation energy", "method": {"name": "r²SCAN", "program": "dft", "known_error": "On alloys and other crystals with few anions or none in our tests, it missed measured formation enthalpies by 0.05 eV per atom and volumes by 1.5% on average."}, "notes": ["A learned potential took the relaxation's first steps, and DFT finished it. No distortion of lower symmetry was looked for, except any that an order of spins or orbitals brings, so the crystal may be unstable against one.", "The values with spin–orbit coupling rest on a further run, with no atom moved. All the others leave it out.", "The hull is built from a list of measured and predicted phases of these elements, in the same method. Most of those were relaxed by a learned potential and then loosely by DFT, which in a few left the potential's cell as it was.", "In our tests the cohesive energies of 22 transition metals missed by 0.4 eV per atom on average, and a compound carries its elements' errors in proportion.", "The states at the Fermi level are averaged over about 0.1 eV.", "A label such as Pt1 counts that element's sites, in the structure's order.", "The formation energy is relative to fcc Pt and fcc Cu.", "Our list of phases has no other structure of this formula, so none was compared."], "values": {"formation_energy_eV_per_atom": -0.082, "energy_above_hull_meV_per_atom": 0, "cohesive_energy_eV_per_atom": 5.54, "band_gap_eV": 0.0, "states_at_fermi_level_per_eV_per_atom": 1.16, "unenhanced_sommerfeld_coefficient_mJ_per_K2_per_mol_of_atoms": 2.74, "density_g_per_cm3": 19.96, "volume_Å3_per_atom": 14.86, "magnetic_order": "none", "formation_energy_with_spin_orbit_eV_per_atom": -0.081, "band_gap_with_spin_orbit_eV": 0.0, "states_at_fermi_level_with_spin_orbit_per_eV_per_atom": 1.24, "dimensions_of_bonding": 3, "is_polar": false, "nearest_neighbours_Å": {"Pt–Cu": 2.76, "Pt–Pt": 2.76}, "neighbours": {"Pt1": "12 Pt at 2.76 Å [cuboctahedron]", "Pt2": "10 Pt at 2.76 Å and 2 Cu at 2.76 Å [cuboctahedron]", "Cu": "12 Pt at 2.76 Å [cuboctahedron]"}, "lowest_mixture_of_other_formulas": [{"formula": "Pt5Cu", "space_group": "Cmmm", "share_of_atoms": 0.75, "formation_energy_eV_per_atom": -0.096, "structure_is_from": "Alexandria"}, {"formula": "Pt", "share_of_atoms": 0.25}], "energy_above_that_mixture_meV_per_atom": -11}, "measured": ["Measured at an unlisted temperature: a = 7.789 Å (Cabral et al., Mineralogical Magazine 78, 739, 2014; COD 9017665). The relaxed volume is 0.7% larger.", "Measured: density 19.958 g/cm³ (kitagohaite, Ca7Ge type, calculated from X-ray cell).", "Measured: volume 14.77 Å³/atom (diffraction)."], "structure": {"cell": {"a": 7.806}, "sites": [["Pt", "4a", 0, 0, 0], ["Pt", "24d", 0, 0.25, 0.25], ["Cu", "4b", 0.5, 0.5, 0.5]], "relaxed_in": "r²SCAN", "before_relaxation": {"source": "a measured one from the Crystallography Open Database", "space_group": "Fm-3m", "cell": {"a": 7.789}, "sites": [["Pt", "4a", 0, 0, 0], ["Pt", "24d", 0, 0.25, 0.25], ["Cu", "4b", 0.5, 0.5, 0.5]]}}, "notes_on_the_results": {"notes": ["The relaxed crystal is itself among the listed phases, one from the Materials Project, and the Materials Project or the COD lists a sample in its space group.", "No lower state came from starting with parallel or opposed spins."]}, "run_times": {"relaxation_and_ground_state": ["r²SCAN single point, 10 runs (8 atoms): from 3 s (7×7×7 k-mesh, light settings) to 24 s (7×7×7 k-mesh, spin-polarised, light settings) on 4 vCPUs (AMD EPYC), summing to 2.0 min.", "r²SCAN single point, 2 runs (16 atoms, 216 k-points, spin-polarised, light settings): 26 to 41 s each on 16 vCPUs (AMD EPYC).", "r²SCAN relaxation (8 atoms, 7×7×7 k-mesh, 4 steps): 12 s on 4 vCPUs (AMD EPYC).", "r²SCAN single point with band energies (8 atoms, 7×7×7 k-mesh, bands at 72 k-points): 18 s on 4 vCPUs (Intel Xeon).", "r²SCAN single point with density of states (8 atoms, 6×6×6 k-mesh, 12×12×12 k-mesh for the density of states): 6 s on 4 vCPUs (AMD EPYC).", "r²SCAN+SOC single point with density of states (8 atoms, 6×6×6 k-mesh, 12×12×12 k-mesh for the density of states): 21 s on 16 vCPUs (AMD EPYC).", "Together these used 34 vCPU-minutes."]}}